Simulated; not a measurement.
{"formula": "Zr2MnIr3Si4", "space_group": "P-4m2", "property": "relaxed structure and formation energy", "method": {"name": "r²SCAN", "program": "dft", "known_error": "On magnetic metals in our tests, it missed measured formation enthalpies by 0.08 eV per atom and volumes by 2% on average. Its competing phases and elements may have used any of our builds. Put on one zero, their energies agreed within 0.13 meV per atom in nine of ten, but about one magnetic run in fifty ended in another state."}, "notes": ["A learned potential took the relaxation's first steps, and DFT finished it. No distortion of lower symmetry was looked for, except any that an order of spins or orbitals brings, so the crystal may be unstable against one.", "The values with spin–orbit coupling rest on a further run, with no atom moved and the spins started along c. All the others leave it out.", "The hull is built from a list of measured and predicted phases of these elements, in the same method. Most of those were relaxed by a learned potential and then loosely by DFT, which in a few left the potential's cell as it was.", "In our tests the cohesive energies of 22 transition metals missed by 0.4 eV per atom on average, and a compound carries its elements' errors in proportion.", "The states at the Fermi level are averaged over about 0.1 eV.", "A label such as Ir1 counts that element's sites, in the structure's order.", "Our list of phases has no other structure of this formula, so none was compared.", "r²SCAN can give a metal moments that are too large, or that the real one lacks, and can choose the wrong order."], "caution": "Some of these results are doubtful; see the notes after them.", "values": {"formation_energy_eV_per_atom": -0.899, "energy_above_hull_meV_per_atom": 54, "cohesive_energy_eV_per_atom": 6.36, "band_gap_eV": 0.0, "states_at_fermi_level_per_eV_per_atom": 0.36, "unenhanced_sommerfeld_coefficient_mJ_per_K2_per_mol_of_atoms": 0.84, "density_g_per_cm3": 9.84, "volume_Å3_per_atom": 15.63, "magnetic_order": "antiferromagnetic", "kind_of_order_is_decided_in_this_method": true, "net_moment_μB_per_formula_unit": 0.0, "formation_energy_with_spin_orbit_eV_per_atom": -0.895, "band_gap_with_spin_orbit_eV": 0.0, "states_at_fermi_level_with_spin_orbit_per_eV_per_atom": 0.37, "dimensions_of_bonding": 3, "is_polar": false, "nearest_neighbours_Å": {"Ir–Si": 2.34, "Mn–Si": 2.44, "Zr–Si": 2.89}, "neighbours": {"Zr": "8 Si (4 at 2.89 and 4 at 3.39 Å), 6 Ir (4 at 3.06 and 2 at 3.12 Å) and 2 Mn at 3.12 Å", "Mn": "4 Si at 2.44 Å, 4 Ir at 2.73 Å and 4 Zr at 3.12 Å [distorted cuboctahedron]", "Ir1": "4 Si at 2.44 Å, 4 Mn at 2.73 Å and 4 Zr at 3.12 Å [distorted cuboctahedron]", "Ir2": "5 Si (1 at 2.34 and 4 at 2.39 Å) and 4 Zr at 3.06 Å", "Si1 and Si2": "4 Ir at 2.39 Å, 4 Si at 2.73 Å and 4 Zr at 3.39 Å", "Si3": "3 Ir (1 at 2.34 and 2 at 2.44 Å), 2 Mn at 2.44 Å and 4 Zr at 2.89 Å"}, "shortest_distances_of_other_pairs_Å": {"Zr–Zr": 3.86, "Mn–Mn": 3.86, "Ir–Ir": 3.86}, "lowest_mixture_of_other_formulas": [{"formula": "ZrIrSi", "space_group": "Pnma", "share_of_atoms": 0.6, "formation_energy_eV_per_atom": -1.2, "structure_is_from": "the Materials Project"}, {"formula": "Ir3Si5", "space_group": "P2_1/c", "share_of_atoms": 0.21, "formation_energy_eV_per_atom": -0.666, "structure_is_from": "the Materials Project"}, {"formula": "Mn5Si3", "space_group": "P6_3/mcm", "share_of_atoms": 0.126, "formation_energy_eV_per_atom": -0.378, "structure_is_from": "the Materials Project"}, {"formula": "MnIrSi", "space_group": "Pnma", "share_of_atoms": 0.063, "formation_energy_eV_per_atom": -0.715, "structure_is_from": "the Materials Project"}], "energy_above_that_mixture_meV_per_atom": 54}, "structure": {"cell": {"a": 3.861, "c": 10.484}, "sites": [["Zr", "2g", 0, 0.5, 0.234], ["Mn", "1a", 0, 0, 0], ["Ir", "1b", 0.5, 0.5, 0], ["Ir", "2g", 0, 0.5, 0.6345], ["Si", "1c", 0.5, 0.5, 0.5], ["Si", "1d", 0, 0, 0.5], ["Si", "2g", 0, 0.5, 0.8575]], "relaxed_in": "r²SCAN", "before_relaxation": {"source": "a calculated one from the Alexandria database", "space_group": "P-4m2", "cell": {"a": 3.912, "c": 10.324}, "sites": [["Zr", "2g", 0, 0.5, 0.236], ["Mn", "1a", 0, 0, 0], ["Ir", "1b", 0.5, 0.5, 0], ["Ir", "2g", 0, 0.5, 0.6338], ["Si", "1c", 0.5, 0.5, 0.5], ["Si", "1d", 0, 0, 0.5], ["Si", "2g", 0, 0.5, 0.861]]}}, "notes_on_the_results": {"notes": ["The formation energy is relative to ω-Zr (lower in r²SCAN than its usual form), antiferromagnetic δ-Mn (lower in r²SCAN than its usual form), fcc Ir and diamond Si.", "In its magnetic order, a distortion strains the crystal by up to 0.4% and shifts atoms by up to 0.01 Å, which is averaged out in the structure that is given."]}, "run_times": {"relaxation_and_ground_state": ["The learned potential PET-OMat, first guess at the structure, which DFT may not use (10 atoms): 8 s on 4 vCPUs (Intel Xeon).", "r²SCAN single point, 5 runs (10 atoms): from 9 s (72 k-points, spin-polarised) to 17 s (288 k-points, spin-polarised, light settings) on 4 vCPUs (AMD EPYC), summing to 63 s.", "r²SCAN single point, 8 runs (spin-polarised): from 12 s (20 atoms, 144 k-points, light settings) to 42 s (20 atoms, 300 k-points) on 16 vCPUs, summing to 2.9 min.", "r²SCAN relaxation, 2 runs (spin-polarised): 18 s (10 atoms, 256 k-points, 7 steps) and 33 s (20 atoms, 120 k-points, 6 steps) on 16 vCPUs (AMD EPYC).", "r²SCAN single point with band energies (20 atoms, 300 k-points, bands at 162 k-points, spin-polarised): 1.7 min on 16 vCPUs (AMD EPYC).", "r²SCAN single point with density of states (20 atoms, 72 k-points, 576-point k-mesh for the density of states, spin-polarised): 36 s on 16 vCPUs (AMD EPYC).", "r²SCAN+SOC single point with density of states (20 atoms, 72 k-points, 576-point k-mesh for the density of states): 74 s on 16 vCPUs (AMD EPYC).", "Together these used 2.0 vCPU-hours."]}}